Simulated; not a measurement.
{"formula": "BaSr2CaSb2O", "space_group": "I4mm", "property": "large polarons", "method": {"name": "r²SCAN+rVV10, by Fröhlich's model and Feynman's solution of it, from the band masses, the Born charges and the vibrations at Γ, with the response to a field in r²SCAN", "program": "dft", "known_error": "In our tests on six simple semiconductors and halides, the electrons' coupling lay within 20% of the value that follows from measurements in five (listed by Devreese, arXiv:cond-mat/0004497) and was half of it in CuCl (whose measured phonon we took from memory), and holes, edges of d or f bands and compounds of Pb, Bi or Po weren't tested."}, "notes": ["Spin–orbit coupling is left out. Where an edge is made of the levels of Sb, other than s levels, it can change that carrier's mass severalfold, and the other values change with the mass.", "Masses are in electron masses, at the polar phonons' energy from each band edge, and α is the Fröhlich coupling. The model leaves out short-range forces, which can trap a carrier whatever its α.", "Here k is in the reciprocal vectors of the cell that is given.", "The remaining notes are on the crystal's structure and ground state.", "The gap in r²SCAN+rVV10 is typically 20 to 30% too narrow, by our tests.", "With spin–orbit coupling a gap in r²SCAN+rVV10 is usually too narrow, so it needn't be nearer the real one than the gap without."], "caution": "Some of these results are doubtful; see the notes after them.", "structure": {"cell": {"a": 4.958, "c": 17.539}, "sites": [["Ba", "2a", 0, 0, 0], ["Sr", "4b", 0, 0.5, 0.182], ["Ca", "2a", 0, 0, 0.336], ["Sb", "2a", 0, 0, 0.5421], ["Sb", "2a", 0, 0, 0.8123], ["O", "2a", 0, 0, 0.2039]], "relaxed_in": "r²SCAN+rVV10", "starting_structure": "a calculated one from the Open Quantum Materials Database"}, "values": {"electron_frohlich_coupling": 0.94, "electron_polaron_binding_meV": 23, "electron_polaron_mass_m_e": 0.3, "hole_frohlich_coupling": 1.28, "hole_polaron_binding_meV": 32, "hole_polaron_mass_m_e": 0.48, "mean_longitudinal_polar_phonon_meV": 25}, "ground_state": {"method": "r²SCAN+rVV10", "program": "dft", "energy_above_hull_meV_per_atom": 80, "magnetic_order": "none"}, "notes_on_the_results": {"notes": ["ε∞ is 7.52 and ε₀ is 17.5, and 1/ε∞ − 1/ε₀, as a mean over directions, is 0.0754. The longitudinal polar modes that screen most lie between 15 and 42 meV.", "Electrons, at the zone-boundary point k = (0, 0, 1): the conductivity mass is 0.25, and α uses ⟨√m⟩² = 0.27. Summed over the polar modes, α is 0.94, and with a mean phonon of 25 meV the length √(ħ/2mω) is 23.8 Å. The polaron is bound by 23.5 meV, and its mass is 0.30. With the band's anisotropy, the coupling adds to the polaron's mass, to first order, as α = 1.10 would in a round band. By direction and band, the masses run from about 0.17 to 0.96 or more, so one mass stands for them only roughly.", "Holes, at the zone-boundary point k = (0, 0, 1): the conductivity mass is 0.36, and α uses ⟨√m⟩² = 0.51, over 2 bands. Summed over the polar modes, α is 1.28, and with a mean phonon of 25 meV the length √(ħ/2mω) is 17.3 Å. The polaron is bound by 32.2 meV, and its mass is 0.48. With the band's anisotropy, the coupling adds to the polaron's mass, to first order, as α = 1.67 would in a round band. By direction and band, the masses run from about 0.12 to 6.5 or more, so one mass stands for them only roughly. The band is no ellipsoid, and by a rough estimate its warping could change the polaron's mass by a tenth to a fifth.", "Each band within 0.12 eV of an edge is calculated out to 0.4 Å⁻¹ from it, and interpolated smoothly between the calculated directions. The conductivity mass is from the carriers' mean squared speed in those bands, by Boltzmann's weights. Their kT is set to two fifths of the phonons' energy, so that a parabolic band's current would be carried at that energy.", "For the coupling and the range of masses, a band is taken as a parabola in each direction, which understates α and the polaron's mass where it flattens further out. Where it doesn't reach the phonons' energy, the parabola is fitted where it comes nearest to that, and is rough. In the coupling, a split-off band counts by its Boltzmann factor at 300 K, or is left out if it's over 0.04 eV away and flat in some direction. A polaron's mass is the conductivity mass times the factor that Feynman's whole solution gives for the ellipsoid that best fits its band.", "With so narrow a calculated gap, ε∞ and a light band's mass can be far off, and the polarons' values with them."]}, "run_times": {"this_property": ["r²SCAN+rVV10 finite-difference Γ-point phonons with their ground state (7 atoms, 100 k-points): 39 s on 16 vCPUs (Intel Xeon).", "r²SCAN DFPT permittivity and Born charges with their ground state (7 atoms, 100 k-points, 600-point k-mesh for the density and further k-points of its own for the field's response): 55 s on 16 vCPUs (AMD EPYC).", "r²SCAN+rVV10 single point with band energies (7 atoms, 75 k-points, bands at 49 k-points): 24 s on 4 vCPUs (Intel Xeon).", "r²SCAN+rVV10 single point with band energies (7 atoms, 75 k-points, bands at 169 k-points): 14 s on 4 vCPUs (Intel Xeon).", "Together these used 28 vCPU-minutes."]}}